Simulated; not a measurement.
{"formula": "Er2CdS4", "space_group": "Fd-3m", "property": "relaxed structure and ground state", "method": {"name": "rev-vdW-DF2", "program": "VASP 6.6.1", "in_general": "The crystal is relaxed with density functional theory in VASP, a plane-wave PAW code, using rev-vdW-DF2, a nonlocal van der Waals functional, with spin. DFT starts from a learned potential's guess (PET-MAD or PET-OMat) where that lies near the starting structure, and from the starting structure too where the guess goes far. A few collinear magnetic orders are tried wherever a moment survives, and the relaxation keeps the starting symmetry unless such an order lowers it. All this is at 0 K, for perfectly ordered crystals, without zero-point energy, spin–orbit coupling or a Hubbard U. VASP gives the energies, forces and stresses, and our own optimiser moves the atoms and the cell, with the stress corrected for the finite cutoff.", "caveats": ["Holding 4f in the core can leave false steps in formation energy against La and Lu, which keep it in the valence. We haven't measured them in rev-vdW-DF2. A frozen 4f shell overstates the lanthanides' contraction. In our r²SCAN tests against measured cells, insulators' volumes were typically 2% too large with Pr or Nd and 1 to 2% too small with Dy to Tm, against 0.5% too large with Y, La or Lu.", "Our PAW files hold the 4f electrons of Er in the core, as those of a trivalent ion, so its 4f moments and levels are left out unless a method treats that shell by name."]}, "notes": ["Er is calculated as trivalent, with its 4f electrons held in the core, so their moment and levels are left out.", "Holding 4f in the core can leave false steps in formation energy against La and Lu, which keep it in the valence. We haven't measured them in rev-vdW-DF2. A frozen 4f shell overstates the lanthanides' contraction. In our r²SCAN tests against measured cells, insulators' volumes were typically 2% too large with Pr or Nd and 1 to 2% too small with Dy to Tm, against 0.5% too large with Y, La or Lu."], "structure": {"origin_choice": 2, "cell": {"a": 11.135}, "sites": [["Er", "16c", 0, 0, 0], ["Cd", "8b", 0.375, 0.375, 0.375], ["S", "32e", 0.2425, 0.2425, 0.2425]], "relaxed_in": "rev-vdW-DF2", "starting_structure": "a measured one from the Crystallography Open Database", "before_relaxation": {"space_group": "Fd-3m", "origin_choice": 2, "cell": {"a": 11.1}, "sites": [["Er", "16c", 0, 0, 0], ["Cd", "8b", 0.375, 0.375, 0.375], ["S", "32e", 0.2409, 0.2409, 0.2409]]}}, "values": {"volume_Å3_per_atom": 24.65, "density_g_per_cm3": 5.53, "formation_energy_eV_per_atom": -1.75, "band_gap_eV": 1.06, "least_direct_gap_eV": 1.06, "magnetic_order_without_4f_moments": "none"}, "measured": ["Measured at an unlisted temperature: a = 11.100 Å (Tomas et al., Materials Research Bulletin 13, 857, 1978; COD 1525393). The relaxed volume is 0.9% larger. In the measured cell, the relaxed fractional coordinates put every atom within 0.04 Å of its measured place."], "notes_on_the_results": {"notes": ["Relaxed Er₂CdS₄: space group Fd-3m, 14 atoms in the primitive cell, 24.65 Å³ per atom, 5.53 g/cm³", "Neighbours: Er has 6 S at 2.70 Å [ErS₆ octahedron, angles 86 to 94°]. Cd has 4 S at 2.56 Å [CdS₄ tetrahedron]. S has 1 Cd at 2.56 Å and 3 Er at 2.70 Å. The shortest Er–Er distance is 3.94 Å.", "Formation energy: −1.750 eV per atom, from hcp Er (space group P6_3/mmc), hcp Cd (space group P6_3/mmc) and orthorhombic S₈ (space group Fddd).", "Magnetism: no moments survive from a start with parallel spins. Er's 4f moment is left out, since its 4f electrons are held in the core.", "Band gap (rev-vdW-DF2): 1.06 eV, direct, at Γ."]}, "run_times": {"this_calculation": ["VASP, rev-vdW-DF2 single point, 2 runs (14 atoms): 51 s (4×4×4 k-mesh) and 60 s (16 k-points, spin-polarised, light settings) on 16 vCPUs.", "The learned potential PET-OMat, finite-difference Hessian to precondition DFT's relaxation (14 atoms): 20 s on 4 vCPUs (AMD EPYC).", "VASP, rev-vdW-DF2 relaxation (14 atoms, 16 k-points, 3 steps): 2.7 min on 16 vCPUs (Intel Xeon).", "VASP, rev-vdW-DF2 single point with band energies (14 atoms, 3×3×3 k-mesh, bands at 22 k-points): 1.8 min on 16 vCPUs (AMD EPYC).", "Together these used 1.7 vCPU-hours."]}}